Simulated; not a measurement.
{"formula": "RbNaTl2I4", "space_group": "P2/m", "property": "relaxed structure and formation energy", "method": {"name": "r²SCAN+rVV10", "program": "our DFT code"}, "notes": ["A learned potential took the relaxation's first steps, and DFT finished it. No distortion of lower symmetry was looked for, except any that an order of spins or orbitals brings, so the crystal may be unstable against one.", "The values with spin–orbit coupling rest on a further run, with no atom moved. All the others leave it out. In our tests on six compounds, our DFT code and VASP differed by 0.01 eV per atom on average in the coupling's effect on the formation energy.", "The hull is built from a list of measured and predicted phases of these elements, in the same method. Most of those were relaxed by a learned potential and then loosely by DFT, which in a few left the potential's cell as it was.", "Without spin–orbit coupling, which lowers free atoms of Tl, Pb, Bi and Po, the cohesive energy is too high.", "A label such as Tl1 counts that element's sites, in the structure's order.", "The formation energy is relative to bcc Rb, bcc Na, hcp Tl and solid I₂.", "Our list of phases has no other structure of this formula, so none was compared.", "Without spin–orbit coupling, the gap in r²SCAN+rVV10 of a halide of Tl or Pb is typically about 10% too narrow.", "With spin–orbit coupling a gap in r²SCAN+rVV10 is usually too narrow, so it needn't be nearer the real one than the gap without."], "values": {"formation_energy_eV_per_atom": -1.12, "energy_above_hull_meV_per_atom": 37, "cohesive_energy_eV_per_atom": 2.68, "band_gap_eV": 3.08, "gap_is_direct": true, "least_direct_gap_eV": 3.08, "density_g_per_cm3": 5.1, "volume_Å3_per_atom": 41.71, "magnetic_order": "none", "formation_energy_with_spin_orbit_eV_per_atom": -1.07, "band_gap_with_spin_orbit_eV": 2.72, "least_direct_gap_with_spin_orbit_eV": 2.72, "dimensions_of_bonding": 3, "is_polar": false, "nearest_neighbours_Å": {"Na–I": 3.33, "Tl–I": 3.42, "Rb–I": 3.51}, "neighbours": {"Rb": "6 I (2 at 3.51 and 4 at 3.52 Å) [RbI₆ octahedron, angles 86 to 94°]", "Na": "6 I (2 at 3.33 and 4 at 3.36 Å) [NaI₆ octahedron]", "Tl1": "6 I (4 at 3.59 and 2 at 3.60 Å) [TlI₆ octahedron, angles 85 to 95°]", "Tl2": "6 I (4 at 3.42 and 2 at 3.43 Å) [TlI₆ octahedron, angles 86 to 94°]", "I1": "2 Na at 3.36 Å, 3 Tl (1 at 3.43 and 2 at 3.59 Å) and 1 Rb at 3.51 Å", "I2": "1 Na at 3.33 Å, 3 Tl (2 at 3.42 and 1 at 3.60 Å) and 2 Rb at 3.52 Å"}, "lowest_mixture_of_other_formulas": [{"formula": "TlI", "space_group": "Cmcm", "share_of_atoms": 0.5, "formation_energy_eV_per_atom": -0.724, "structure_is_from": "the Materials Project"}, {"formula": "NaI", "space_group": "Fm-3m", "share_of_atoms": 0.25, "formation_energy_eV_per_atom": -1.472, "structure_is_from": "the Materials Project"}, {"formula": "RbI", "space_group": "Fm-3m", "share_of_atoms": 0.25, "formation_energy_eV_per_atom": -1.71, "structure_is_from": "the Materials Project"}], "energy_above_that_mixture_meV_per_atom": 37}, "structure": {"cell": {"a": 8.498, "b": 4.867, "c": 8.533, "beta": 109.01}, "sites": [["Rb", "1a", 0, 0, 0], ["Na", "1e", 0.5, 0.5, 0], ["Tl", "1f", 0, 0.5, 0.5], ["Tl", "1g", 0.5, 0, 0.5], ["I", "2m", 0.2696, 0, 0.7631], ["I", "2n", 0.2663, 0.5, 0.2471]], "relaxed_in": "r²SCAN+rVV10", "before_relaxation": {"source": "a calculated one from the Alexandria database", "space_group": "P2/m", "cell": {"a": 8.676, "b": 4.985, "c": 8.68, "beta": 109.26}, "sites": [["Rb", "1a", 0, 0, 0], ["Na", "1e", 0.5, 0.5, 0], ["Tl", "1f", 0, 0.5, 0.5], ["Tl", "1g", 0.5, 0, 0.5], ["I", "2m", 0.268, 0, 0.7613], ["I", "2n", 0.2675, 0.5, 0.2461]]}}, "notes_on_the_results": {"notes": ["Through its 6 I, Na shares edges with 2 Na and 6 Tl, and corners with 6 Tl. Through its 6 I, Tl1 shares edges with 2 Na and 6 Tl, and corners with 6 Na. Through its 6 I, Tl2 shares edges with 4 Na and 6 Tl. That count leaves out Rb.", "No moments survive from a start with parallel spins.", "The band gap is direct, at the zone-boundary point k = (0, 0, 0.5). Here k is in the reciprocal axes of the conventional cell."], "on_the_method": {"known_error": "On compounds with a large volume per atom in our tests, it missed measured formation enthalpies by 0.06 eV per atom and volumes by 1.7% on average. Its competing phases and elements may have used any of our builds. Put on one zero, their energies agreed within 0.13 meV per atom in nine of ten, but about one magnetic run in fifty ended in another state."}}, "run_times": {"relaxation_and_ground_state": ["The learned potential PET-MAD, first guess at the structure, which DFT may not use (8 atoms): 11 s on 4 vCPUs (AMD EPYC).", "Our DFT code, r²SCAN+rVV10 single point, 2 runs (8 atoms): 12 s (16 k-points) and 16 s (32 k-points, spin-polarised) on 4 vCPUs (Intel Xeon).", "Our DFT code, r²SCAN+rVV10 relaxation, 2 runs (8 atoms): 8 s (32 k-points, 5 steps) and 14 s (120 k-points, 2 steps) on 16 vCPUs (Intel Xeon).", "Our DFT code, r²SCAN+rVV10 single point with band energies (8 atoms, 32 k-points, bands at 69 k-points): 15 s on 16 vCPUs (Intel Xeon).", "Our DFT code, r²SCAN+rVV10 single point with band energies, 2 runs (8 atoms, 32 k-points): 19 s (bands at 10 k-points) and 21 s (bands at 32 k-points) on 4 vCPUs (Intel Xeon).", "Our DFT code, r²SCAN+rVV10+SOC single point with band energies, 2 runs (8 atoms, 16 k-points): 6 s (bands at 11 k-points) and 9 s (with a search for the band edges over many further k-points) on 16 vCPUs.", "Together these used 19 vCPU-minutes."]}}